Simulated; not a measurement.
{"material": "amorphous In₃₂Zn₃₀Zr₂₃Hf₁₅ oxide", "nominal_atomic_percent": {"Hf": 5.91, "In": 12.6, "O": 60.63, "Zn": 11.81, "Zr": 9.06}, "how_its_cells_were_made": "The learned potential PET-MAD-S 1.6 cooled 6 melts of about 100 atoms (starting temperature 3700 to 4100 K) at 81 to 250 K/ps, with its pressure corrected to DFT's, to 45% of their starting temperature, and then to 300 K in a few ps. VASP, in r²SCAN+rVV10 without spin, then relaxed each glass's atoms and volume at 0 K. Springs kept the hot anions from pairing. So fast a quench leaves more disorder than a real glass has, and the composition may really crystallise or unmix.", "cell": "Number 2 of 6. One cell's values scatter about the glass's.", "atoms_in_the_cell": {"Hf": 6, "In": 12, "O": 59, "Zn": 11, "Zr": 9}, "structure": {"method": "A learned potential's quench, last relaxed in r²SCAN+rVV10 by our DFT code.", "cubic_cell_side_angstrom": 10.726, "positions_angstrom": {"Hf": [[0.6, 5.9, 2.61], [7.18, 4.02, 8.67], [3.47, 7.59, 4.57], [2.28, 2.13, 2.8], [1.77, 7.53, 7.43], [9.9, 0.41, 4.79]], "In": [[4.51, 10.33, 1.51], [10.28, 3.97, 0.14], [4.0, 9.28, 9.35], [8.91, 8.78, 6.84], [7.09, 0.73, 7.5], [4.9, 7.09, 1.23], [7.08, 1.18, 2.44], [1.96, 1.81, 9.85], [10.21, 1.03, 1.51], [6.13, 6.05, 6.28], [3.74, 5.12, 8.62], [9.18, 6.87, 9.3]], "O": [[8.45, 1.44, 3.9], [8.4, 8.18, 10.61], [10.58, 9.8, 6.2], [5.5, 8.85, 0.22], [3.84, 3.1, 1.94], [6.13, 1.41, 5.69], [1.18, 2.29, 0.99], [0.35, 3.08, 9.11], [8.35, 9.98, 8.4], [3.82, 5.72, 0.11], [10.68, 7.23, 6.44], [6.37, 3.87, 10.48], [1.36, 4.16, 3.5], [2.12, 9.37, 8.28], [8.23, 6.89, 7.39], [1.22, 5.16, 0.75], [0.35, 7.77, 9.2], [4.65, 8.19, 2.99], [8.97, 4.17, 4.31], [8.0, 9.58, 5.15], [8.11, 2.13, 8.9], [0.3, 1.54, 3.37], [8.44, 10.53, 1.46], [7.79, 7.73, 2.61], [0.66, 0.63, 8.53], [9.49, 5.3, 1.71], [6.0, 5.58, 2.27], [9.97, 6.51, 3.97], [3.74, 5.65, 3.92], [3.03, 3.87, 6.94], [2.89, 8.34, 0.66], [5.74, 2.59, 7.99], [5.91, 1.15, 0.67], [10.35, 9.57, 3.38], [0.29, 4.49, 6.06], [5.64, 4.1, 5.4], [3.43, 0.93, 7.15], [6.74, 3.23, 3.2], [5.94, 10.35, 3.13], [2.89, 6.43, 6.19], [3.56, 3.12, 9.58], [8.98, 2.58, 0.99], [8.86, 1.54, 6.38], [3.44, 0.34, 10.36], [3.42, 7.34, 8.81], [7.52, 6.4, 4.8], [2.31, 8.93, 5.71], [5.36, 7.86, 5.51], [1.76, 7.49, 3.39], [0.75, 1.48, 5.75], [5.74, 5.45, 8.18], [0.26, 10.04, 0.67], [0.3, 7.51, 1.25], [3.55, 2.61, 4.42], [7.98, 4.28, 6.72], [5.69, 10.47, 8.76], [8.9, 4.89, 9.49], [1.64, 5.7, 8.64], [2.74, 0.17, 2.53]], "Zn": [[1.64, 9.23, 1.96], [4.9, 1.5, 9.53], [0.47, 9.71, 9.54], [0.02, 3.16, 4.61], [2.37, 4.74, 5.23], [0.37, 8.26, 4.67], [7.41, 2.19, 10.71], [1.14, 4.06, 7.7], [7.11, 9.52, 9.93], [4.56, 3.89, 0.37], [9.88, 1.81, 8.08]], "Zr": [[4.41, 2.43, 6.34], [7.54, 2.86, 5.19], [4.87, 4.09, 3.4], [1.86, 6.8, 10.51], [9.37, 5.69, 5.84], [1.73, 0.02, 6.74], [7.97, 5.52, 2.95], [6.61, 8.65, 4.03], [9.34, 8.72, 1.62]]}}, "density": {"method": "The volume that VASP's r²SCAN+rVV10 gave after the learned potential's quench.", "known_error": "It was 4% from the measured density (root mean square) in 45 oxide glasses and dense films.", "g_per_cm3": 6.64}, "thermal_conductivity": {"method": "Calculated by the harmonic theory of Allen and Feldman, in r²SCAN+rVV10 without spin, by our plane-wave PAW DFT code. That relaxed the cell's atoms again at its volume, to 0.003 eV/Å, and found its force constants by perturbation theory, at 500 eV and Γ. They were interpolated to 4×4×4 wavevectors, with the long-ranged forces of the Born charges. A mode's diffusivity sums its couplings to the others by the heat flux, and we gave that sum's delta function a Gaussian's standard deviation of 1 meV, which is four spacings of the lower half of the modes. The modes have Bose–Einstein statistics, and the structure is frozen at every temperature. Anharmonicity, the long free paths of sound waves, any electrons' heat and a film's interfaces are left out.", "known_error": "It usually reads low, and it failed its check on films. For about 55 bulk oxide glasses at room temperature, it gave a median 0.8 of the measured value, and 0.65 to 1.1 for eight in ten. About a quarter of those were measured as diffusivities, which we multiplied by our own heat capacities. For 19 oxide and nitride films the median was 0.8 too, but that range was 0.5 to 1.6, and it predicted the changes between one laboratory's films no better than assuming none. In–Zn and In–Ga–Zn oxides read 0.45 to 0.75, and no oxide of Hf or Zr could be checked. Other temperatures are nearly unchecked, and the cold values can be much lower still, as Si₃N₄'s was at 100 K.", "at_300_k_w_per_m_k": 0.849, "along_x_y_and_z_at_300_k_w_per_m_k": [0.862, 0.862, 0.824], "by_temperature_w_per_m_k": {"100 K": 0.445, "150 K": 0.604, "200 K": 0.717, "250 K": 0.795, "300 K": 0.849, "400 K": 0.914, "500 K": 0.95, "600 K": 0.97}}, "dielectric_response": {"method": "Perturbation theory in r²SCAN+rVV10 by our DFT code, on a shifted 2×2×2 mesh, with the ions' part from the harmonic modes at Γ. One soft mode can dominate that part in a cell.", "known_error": "These weren't themselves checked against measurements. In 356 oxide cells both constants were a median 2% above those of a method in VASP, whose static constant erred by about 25% against measured oxides. That one was 1.6 to 1.8 times too high for five of nine films with much La or Zr, and only 0.4 to 0.6 of the four highest measured constants, those of Nb₂O₅, SrTa₂O₆, LaLuO₃ and a bismuth borate.", "electronic_dielectric_constant": 4.37, "static_dielectric_constant": 18.9, "mean_born_charges_e": {"Hf": 5.04, "In": 3.33, "O": -2.36, "Zn": 2.21, "Zr": 4.98}}, "notes_on_the_results": {"remarks": ["1 of the 6 melts showed Bragg peaks at first, and ended amorphous only when cooled again, faster."]}, "run_times": ["r²SCAN+rVV10 relaxation, perturbation theory with a field and Allen–Feldman sums in our DFT code (97 atoms): 595 s on 16 vCPUs (AMD EPYC)."]}